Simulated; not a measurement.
{"formula": "CrTa2O6", "space_group": "P2_1/c", "property": "refractive index and optical absorption", "method": {"name": "r²SCAN+U by independent particles, moved to HSE06's gap, without excitons, local fields, phonons or spin–orbit coupling", "program": "dft", "known_error": "We have no test on magnets, and in our tests on 54 other crystals with direct gaps over 1.2 eV, it missed the refractive index measured below the gap by 3% on average."}, "notes": ["HSE06 can hold up moments and open a false gap in a compound that is really a metal, as many with one d electron or a mixed valence are.", "The onsets share the error of HSE06's gap. In our tests on 44 magnetic insulators of 3d metals, HSE06 missed the measured gap, mostly an edge of absorption, by 0.7 eV on average, and was usually too wide.", "Coordinates of k are in the reciprocal axes of the conventional cell.", "The remaining notes are on the crystal's structure and ground state.", "In our tests on oxides, the gap in r²SCAN with a U missed measured ones by 0.5 eV on average, and was about as often too wide as too narrow.", "r²SCAN+U can choose the wrong magnetic order, or give one to a crystal that really has none.", "With a U, an order of the d orbitals can distort a crystal far more than it really does."], "caution": "Some of these results are doubtful; see the notes after them.", "structure": {"cell": {"a": 4.748, "b": 4.756, "c": 10.318, "beta": 116.14}, "sites": [["Cr", "2a", 0, 0, 0], ["Ta", "4e", 0.3322, 0.0163, 0.3326], ["O", "4e", 0.0266, 0.1867, 0.8264], ["O", "4e", 0.3103, 0.6893, 0.9989], ["O", "4e", 0.3912, 0.226, 0.1839]], "relaxed_in": "r²SCAN+U (U = 1 eV on Cr)", "starting_structure": "a calculated one from the Materials Project"}, "values": {"refractive_index_at_long_wavelengths": 2.6, "electronic_permittivity": 6.76, "refractive_index_at_589_nm": 1.58, "refractive_index_at_589_nm_by_polarisation": {"along b": 0.99, "along a": 1.06, "perpendicular to the ab plane": 2.68}, "birefringence_at_long_wavelengths": 0.223, "birefringence_at_589_nm": 1.683, "abbe_number": null, "onset_of_direct_absorption_at_1_per_μm_eV": 1.59, "onset_above_band_gap_eV": 0.2, "onset_of_direct_absorption_at_10_per_μm_eV": 1.65, "direct_absorption_at_589_nm_per_μm": 30, "efficiency_of_an_ideal_solar_cell_0.5_μm_thick_by_direct_absorption_percent": 25.7}, "ground_state": {"method": "r²SCAN+U", "program": "dft", "energy_above_hull_meV_per_atom": 22, "magnetic_order": "antiferromagnetic"}, "notes_on_the_results": {"notes": ["Every transition is moved up by 0.94 eV, which makes the least direct gap 1.59 eV, as in HSE06. The band gap in HSE06 is 1.38 eV, and without phonons nothing is absorbed between the two.", "The transition across r²SCAN+U's least direct gap, at a point near k = (0.35, 0, −0.23), is weak: its Kane energy 2|p|²/m is 0.16 eV, as a mean over polarisations. No transition at that point up to 3.0 eV higher has a mean Kane energy of 1 eV. But absorption is strong just above that gap, so the transition across the least direct gap doesn't describe the edge.", "Some polarisation reaches 1 per μm at 1.59 eV, and at 1.67 eV all of them do, a spread of 0.09 eV. The first polarisation lies nearly perpendicular to the bc plane and the last at 13° from c, 85° apart.", "Up to 9 eV, the mean ε₂, smoothed by 0.1 eV, has peaks of 10 at 1.9 eV, 2.0 at 3.7 eV and 5.8 at 6.8 eV.", "Light of 589 nm lies above the direct gap, so the index there is the real part of a complex one, which we haven't tested and which can change fast with the wavelength. The mean index doesn't rise from 656 nm to 486, where it is 3.47 and 1.98, so it has no Abbe number.", "The mean indices, the absorption, its onsets and the efficiency are from n and k averaged over the three principal polarisations, whose permittivities are the eigenvalues of the complex tensor. The electronic permittivity is the mean of those eigenvalues in the static limit, and so needn't be the mean index squared. At 589 nm the three polarisations have indices of 0.99, 1.06 and 2.67, and coefficients 4πk/λ of 40, 37 and 12 per μm. The onsets that are given for single polarisations are for linear ones, which needn't be these. Where the polarisations differ much, a real film or powder can be far from their mean, depending on its grains' size and orientation. Strong transitions at lower photon energies push at least one polarisation's ε₁ near or below zero there. Local fields and those transitions' lifetimes would move and weaken that resonance, so the values at this wavelength are only rough.", "Sunlight (AM1.5G) offers 33.6 mA/cm² above the band gap of 1.38 eV, of which a film 500 nm thick on a mirror, with no reflection at its front, absorbs 25.9 by direct transitions. With only the radiative loss of a perfect absorber with that gap, a film's efficiency would be 25.7%. That is as uncertain as the absorption near the edge.", "The shift exceeds the gap that it corrects, so the strength of the absorption near the edge is uncertain. Where that absorption is strong, the index is uncertain too, even at long wavelengths. In a magnet one shift for all transitions is crude, and those within an ion's own shell, which colour many such crystals, are missing.", "The remaining notes are on the crystal's structure and ground state.", "The crystal's relaxation began in space group C2/m with 18 atoms in the primitive cell, and didn't keep that symmetry.", "The lowest calculated mixture of competing phases rests on the fitted energy of Cr, with which that metal's compounds are usually off by 0.1 eV for each of its atoms, and seldom by over 0.3. Alloys and other metal-rich compounds of Cr are left out in r²SCAN+U, and one of them might lower the mixture."]}, "run_times": {"this_property": ["HSE06 single point with band energies (18 atoms, 36 k-points, bands at 8 k-points, spin-polarised): 55 s on 16 vCPUs (AMD EPYC).", "r²SCAN+U single point with independent-particle optics (18 atoms, 180 k-points, 90-point k-mesh for the optics, 155 bands, k·p interpolation between the k-points, spin-polarised): 65 s on 16 vCPUs (AMD EPYC).", "r²SCAN+U single point with independent-particle optics (18 atoms, 180 k-points, 1 k-point for the optics, 53 empty bands, spin-polarised): 50 s on 16 vCPUs (AMD EPYC).", "Together these used 45 vCPU-minutes."]}}